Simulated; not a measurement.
{"formula": "K3NaPu2O9", "space_group": "P-3m1", "property": "band gap", "method": {"name": "HSE06, without phonons or spin–orbit coupling", "program": "dft", "known_error": "We have no test on such magnets, and in our tests on four magnetic dioxides of actinides HSE06 missed the measured gap by 0.3 eV on average."}, "notes": ["Spin–orbit coupling, which is left out, splits a partly filled f shell, and may change this gap markedly.", "The remaining notes are on the crystal's structure and ground state.", "A partly filled 5f shell has several states in r²SCAN, and a calculation can end in one that is up to 0.1 eV per atom above the lowest, with another gap and another ranking of the magnetic orders.", "r²SCAN puts the filled 5f levels of plutonium too high and the empty ones too low, so the real gap may be much wider than r²SCAN's, as it was by 1.5 to 2 eV in our tests of three dioxides.", "r²SCAN can choose the wrong magnetic order, or give one to a crystal that really has none."], "caution": "The crystal's structure or ground state is in some doubt; see the notes after the results.", "structure": {"cell": {"a": 5.979, "c": 7.393}, "sites": [["K", "1a", 0, 0, 0], ["K", "2d", "1/3", "2/3", 0.35], ["Na", "1b", 0, 0, 0.5], ["Pu", "2d", "1/3", "2/3", 0.837], ["O", "3e", 0.5, 0, 0], ["O", "6i", 0.1819, 0.8181, 0.6896]], "relaxed_in": "r²SCAN", "starting_structure": "a calculated one from the Alexandria database"}, "values": {"band_gap_eV": 2.84, "gap_type": "direct", "valence_top_at": "A", "conduction_bottom_at": "A", "least_direct_gap_eV": 2.84, "band_gap_with_spin_orbit_eV": null}, "ground_state": {"method": "r²SCAN", "program": "dft", "energy_above_hull_meV_per_atom": 47, "band_gap_eV": 1.68, "band_gap_with_spin_orbit_eV": 1.25, "magnetic_order": "antiferromagnetic"}, "notes_on_the_results": {"notes": ["HSE06 with spin–orbit coupling isn't set up here for magnets. The change that the coupling makes in r²SCAN would leave a gap of 2.41 eV, but what it does to this partly filled shell there needn't hold in HSE06.", "The remaining notes are on the crystal's structure and ground state.", "The ground state's moments on plutonium are the spins alone, without the orbital moments that spin–orbit coupling brings. The real moments on plutonium, and their order, may be quite different, or they may vanish."]}, "run_times": {"this_property": ["HSE06 single point with band energies (15 atoms, 36 k-points, bands at 3 k-points, spin-polarised): 4.1 min on 16 vCPUs (Intel Xeon).", "PBEsol+U single point, 2 runs (15 atoms, 18 k-points, spin-polarised): 23 s each on 4 vCPUs (Intel Xeon).", "PBEsol+U search for the lowest filling of the orbitals (15 atoms, 18 k-points, spin-polarised, light settings): 6 s on 4 vCPUs (AMD EPYC).", "HSE06 single point (15 atoms, 36 k-points, spin-polarised): 79 s on 16 vCPUs (Intel Xeon).", "Together these used 90 vCPU-minutes."]}}